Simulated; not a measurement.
{"formula": "PrPtF7", "space_group": "P2_1/c", "property": "electric field gradients and quadrupole couplings", "method": {"name": "r²SCAN", "program": "our DFT code", "known_error": "In our tests on 74 crystals, 83 quadrupole couplings of various elements lay typically 10% from the measured ones, and within 25% four times in five, though small ones can be far off."}, "notes": ["The gradients are for atoms at rest. Vzz is the tensor's principal value of largest size. A site's number counts its element's sites in the structure's order.", "Spin–orbit coupling is left out, which can move the gradients at and beside Pt. In our tests it moved some heavy elements' by next to nothing, and Bi's in Bi₂Se₃ by over half.", "The remaining notes are on the crystal's structure and ground state.", "Pr is calculated as trivalent, with its 4f electrons held in the core, so their moment and levels are left out. Its PAW file is pslibrary's, regenerated with an added f projector that was set by agreement with VASP.", "Pr's filled 4f level can really lie above the anions' bands, and narrow the gap greatly.", "The gap in r²SCAN is usually too narrow, unless a real 4f level lies inside it.", "With spin–orbit coupling a gap in r²SCAN is usually too narrow, so it needn't be nearer the real one than the gap without.", "The ground state's values with spin–orbit coupling are our DFT code's without it, plus the changes that VASP finds in r²SCAN, since our DFT code can't add it with our PAW files that hold 4f electrons in the core."], "caution": "The crystal's structure or ground state is in some doubt; see the notes after the results.", "values": {"sites": {"Pr": {"Vzz_1e21_V_per_m2": null}, "Pt": {"Vzz_1e21_V_per_m2": null}, "F1": {"Vzz_1e21_V_per_m2": 22.3, "asymmetry": 0.09, "Vzz_axis": "towards a neighbouring Pt"}, "F2": {"Vzz_1e21_V_per_m2": 4.19, "asymmetry": 0.6, "Vzz_axis": "at 20° to its shortest bond (to Pr)"}, "F3": {"Vzz_1e21_V_per_m2": 21.6, "asymmetry": 0.03, "Vzz_axis": "towards a neighbouring Pt"}, "F4": {"Vzz_1e21_V_per_m2": 22.3, "asymmetry": 0.07, "Vzz_axis": "towards a neighbouring Pt"}, "F5": {"Vzz_1e21_V_per_m2": 21.5, "asymmetry": 0.04, "Vzz_axis": "towards a neighbouring Pt"}, "F6": {"Vzz_1e21_V_per_m2": 22.7, "asymmetry": 0.07, "Vzz_axis": "towards a neighbouring Pt"}, "F7": {"Vzz_1e21_V_per_m2": 22.5, "asymmetry": 0.02, "Vzz_axis": "towards a neighbouring Pt"}}}, "structure": {"cell": {"a": 9.177, "b": 5.573, "c": 12.301, "beta": 118.47}, "sites": [["Pr", "4e", 0.1889, 0.2386, 0.2635], ["Pt", "4e", 0.2731, 0.7442, 0.0418], ["F", "4e", 0.033, 0.7422, 0.9511], ["F", "4e", 0.0383, 0.6097, 0.7294], ["F", "4e", 0.261, 0.5628, 0.1716], ["F", "4e", 0.2723, 0.036, 0.1271], ["F", "4e", 0.2801, 0.0523, 0.4616], ["F", "4e", 0.2898, 0.5704, 0.4148], ["F", "4e", 0.4871, 0.2358, 0.3638]], "relaxed_in": "r²SCAN", "starting_structure": "a calculated one from the Materials Project"}, "ground_state": {"method": "r²SCAN", "program": "our DFT code", "energy_above_hull_meV_per_atom": 0, "magnetic_order_without_4f_moments": "none"}, "notes_on_the_results": {"notes": ["In 10²¹ V/m², Vzz comes out as −9.41 (asymmetry 0.50) at Pr. That isn't given as a value, since the 4f electrons are frozen as a round shell, which leaves out their own gradient.", "In 10²¹ V/m², Vzz comes out as −1.08 (asymmetry 0.73) at Pt. That isn't given as a value, since it's what is left of large parts that cancel, on which our codes have disagreed.", "By Löwdin's projections, F1's p orbital along the axis of Vzz holds 1.64 electrons, and the two across it 1.96 each on average; F6's p orbital along the axis of Vzz holds 1.64 electrons, and the two across it 1.96 each on average; F7's p orbital along the axis of Vzz holds 1.65 electrons, and the two across it 1.97 each on average. These counts move charge from anions to cations, so they compare only between sites with like neighbours, and to about 0.03 electron. In our tests such counts followed large changes of a gradient, but not always those of about 10%.", "The remaining notes are on the crystal's structure and ground state.", "The ground state's band edges weren't searched for again with spin–orbit coupling, so its gap with that may be too wide."]}, "run_times": {"this_property": ["Our DFT code, r²SCAN single point with electric field gradients (36 atoms, 72 k-points): 19 s on 16 vCPUs (AMD EPYC).", "Our DFT code, r²SCAN single point (36 atoms, 72 k-points): 34 s on 16 vCPUs (AMD EPYC).", "Together these used 14 vCPU-minutes."]}}